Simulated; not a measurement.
{"formula": "Ag5TeO5", "space_group": "C2/m", "property": "magnetic ground state among collinear orders", "method": {"name": "r²SCAN", "program": "dft", "known_error": "On oxides and halides that come out as metals without a U in our tests, it told rightly whether a magnet has a net moment or is an antiferromagnet in 25 of 44, and gave moments to 32 of 38 that have no magnetic order. Its competing phases and elements may have used any of our builds. Put on one zero, their energies agreed within 0.13 meV per atom in nine of ten, but about one magnetic run in fifty ended in another state."}, "notes": ["The values leave out spin–orbit coupling."], "structure": {"cell": {"a": 12.64, "b": 3.85, "c": 6.871, "beta": 102.19}, "sites": [["Ag", "2a", 0, 0, 0], ["Ag", "4i", 0.3048, 0, 0.6872], ["Ag", "4i", 0.3176, 0, 0.1111], ["Te", "2c", 0, 0, 0.5], ["O", "2d", 0, 0.5, 0.5], ["O", "4i", 0.0918, 0, 0.3059], ["O", "4i", 0.1254, 0, 0.7138]], "relaxed_in": "r²SCAN", "starting_structure": "a calculated one from the Alexandria database"}, "values": {"magnetic_order": "none", "kind_of_order_is_decided_in_this_method": true, "net_moment_μB_per_formula_unit": 0.0}, "ground_state": {"method": "r²SCAN", "program": "dft", "energy_above_hull_meV_per_atom": 62}, "notes_on_the_results": {"notes": ["No lower state came from starting with parallel or opposed spins."]}}